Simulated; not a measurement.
{"material": "amorphous SiO₂/largely crystalline HfO₂ with an oxide layer of 75% La and 25% Sn", "family": "dipole layers between amorphous silica and largely crystalline hafnia", "design": {"dopant": "Sn", "codopant": "La", "share": 75}, "added_cations_1e14_per_cm2": {"La": 5.44, "Sn": 1.81}, "method": "Learned potentials made this structure. NEP89 quenched the two films, and PET-MAD relaxed them, and then, with every mass set to 25 u, melted the middle of the stack at 5000 K, held it at 3200 K for 4.5 ps, cooled it to 1400 K in 9 ps and then to 100 K, and relaxed it. r²SCAN at 500 eV (PAW, Γ point, dipole correction) then relaxed it for up to 12 steps, towards 0.12 eV/Å. Atoms tagged 0 stayed where the potentials put them, and those tagged 2 moved as one body. The undoped stacks' and crystalline oxides' values were calculated beforehand in the DFT code, with the same PAW files. A threshold shift is the vacuum step of a blank, which is the same stack with a layer of HfO₂, less this stack's.", "check_against_measurements": "This method missed its check: for six elements, differences between mean shifts were 0.32 V off, where 0.25 was allowed and predicting no change gives 0.44. That supports a large change's direction, and not its size. The other quantities are unchecked. No measured shift was compared for Sn.", "limits": "There is no silicon channel, gate metal or fixed charge, and the layer was put at the interface by hand. The potentials have no explicit long-range electrostatics. PET-MAD's energies favour large dipoles more than r²SCAN's do, so it probably exaggerates differences between layers. The slab's free faces can set its gap. The melt's height is fixed by an assumed volume for each oxide, which the added thickness mostly repeats.", "note": "This is one small glass. Its step scatters from glass to glass by 0.6 to 1.2 V, depending on the layer, so only the mean of many is a prediction. A state's shares are as the DFT code divides it among the atoms, and another division would give other shares.", "zero_of_the_shifts": "The blank only adds HfO₂ to HfO₂, which should shift nothing, yet its vacuum step lies 0.26 ± 0.05 V from that of the stack with no layer, for an unknown cause. So the zero of these shifts is unsure by about that much, and those from the blank were mostly more negative than the measured ones.", "threshold_shift_of_all_cells_V": {"mean": -0.511, "standard_error": 0.065, "cells": 123, "mean_from_the_stack_with_no_layer": -0.237}, "r2SCAN": {"vacuum_step_hafnia_less_silica_eV": -2.228, "slab_gap_eV": 3.215, "highest_filled_state_shares": {"O": 0.91, "Si": 0.03, "Hf": 0.0, "Sn": 0.0, "La": 0.06}, "lowest_empty_state_shares": {"O": 0.5, "Si": 0.0, "Hf": 0.45, "Sn": 0.02, "La": 0.02}, "threshold_shift_V": 0.553, "largest_force_left_eV_per_angstrom": 0.092, "dopants": {"La": {"effective_coordination_number": 5.03, "oxygen_bond_angstrom": 2.411, "share_of_its_oxygens_on_Si": 0.42, "share_of_its_oxygens_on_Hf": 0.54}, "Sn": {"effective_coordination_number": 4.78, "oxygen_bond_angstrom": 2.012, "share_of_its_oxygens_on_Si": 0.1, "share_of_its_oxygens_on_Hf": 0.8}}, "Si_O_Si_bridges": 42, "oxygens_on_one_Si": 12, "O_O_bonds": 0}, "structure_from_the_learned_potentials": {"cell_angstrom": [10.5, 10.5, 30.0], "elements": "O O O Si O O O Si Si Si O O O O Si O O O O O O O O O O Si Si O O O Si Si O Si O O Si O O O Si Si Si O Si O O Si O O O O O O O O Si O Si O O Si Si O Si O Si Si O Si O O O Hf O O Hf O O Hf O O O Hf O O Hf Hf Hf O O Hf Hf O O O Hf Hf O O O O O O O Hf O Hf Hf Hf O O O O O O O Hf O O Hf O O Hf O Hf O O O Hf Hf O Hf O O O O O O O O Hf Hf O O Sn La O La O O O La O La O O O O La O La O Sn O", "tags": "100111011010110110000010100110101110001000001010011100100010110000110111221221111112122221112211212222122111121212221111221121111111212112222121111111111111111111111", "positions_angstrom": [[9.055, 10.036, 11.94], [8.244, 7.063, 5.445], [1.873, 1.411, 7.264], [2.214, 3.203, 11.178], [1.597, 4.255, 12.268], [2.238, 6.245, 10.488], [1.326, 9.439, 7.534], [7.182, 6.154, 11.235], [10.262, 2.91, 9.78], [7.905, 9.722, 8.741], [2.322, 9.814, 12.536], [9.821, 8.393, 6.724], [8.165, 7.457, 11.566], [9.138, 8.146, 15.287], [4.308, 3.884, 6.654], [4.486, 0.23, 11.486], [6.016, 3.115, 10.306], [9.495, 9.501, 9.07], [7.973, 9.884, 5.53], [5.726, 4.216, 5.93], [7.394, 2.097, 5.798], [3.8, 10.243, 7.759], [8.533, 5.082, 15.533], [7.485, 3.846, 7.847], [7.368, 5.877, 9.63], [7.238, 3.66, 6.234], [0.405, 1.994, 7.014], [1.279, 3.387, 9.876], [7.396, 4.688, 11.96], [1.698, 5.361, 8.0], [4.834, 6.703, 13.111], [2.68, 9.256, 8.381], [3.651, 3.827, 10.8], [2.913, 0.143, 11.265], [9.934, 1.853, 10.927], [7.784, 0.582, 7.86], [1.443, 4.853, 6.47], [3.001, 4.612, 5.959], [2.251, 1.644, 11.545], [8.394, 4.509, 5.456], [8.338, 4.94, 8.705], [3.43, 1.327, 7.654], [1.965, 6.646, 8.94], [0.536, 7.417, 8.997], [7.726, 9.059, 11.618], [4.382, 4.26, 8.258], [9.294, 4.193, 9.768], [0.031, 8.687, 8.126], [7.431, 8.528, 7.702], [2.421, 9.843, 9.9], [3.485, 5.854, 12.792], [7.694, 1.966, 12.131], [0.649, 3.451, 6.377], [0.347, 5.81, 5.667], [7.171, 9.592, 10.159], [4.195, 2.248, 6.567], [9.213, 5.822, 5.982], [9.158, 5.789, 7.609], [6.625, 3.207, 11.858], [9.852, 1.128, 6.134], [5.553, 5.96, 14.369], [7.915, 8.49, 16.287], [8.248, 0.815, 6.306], [3.086, 7.684, 8.321], [8.273, 8.459, 6.287], [10.147, 2.132, 8.409], [2.038, 5.85, 12.07], [4.556, 3.282, 9.588], [3.798, 1.894, 9.126], [9.114, 1.193, 12.129], [0.954, 6.748, 12.864], [6.74, 9.339, 12.807], [9.211, 1.035, 22.279], [5.287, 9.871, 22.98], [5.44, 7.91, 18.652], [4.013, 2.729, 24.177], [5.486, 6.192, 22.667], [7.909, 9.184, 19.934], [9.636, 7.894, 21.816], [1.946, 4.253, 20.527], [0.518, 3.165, 18.46], [3.132, 5.203, 15.924], [0.461, 2.655, 20.753], [2.907, 7.754, 23.924], [3.238, 2.566, 17.125], [1.119, 4.405, 22.484], [5.38, 2.659, 22.637], [7.841, 0.992, 23.815], [0.449, 6.401, 22.467], [2.683, 5.086, 18.828], [8.351, 1.178, 19.254], [6.605, 0.499, 20.187], [2.667, 4.408, 23.786], [3.468, 9.709, 24.372], [8.956, 3.792, 21.856], [7.248, 6.963, 21.641], [0.048, 2.603, 22.744], [1.403, 1.439, 19.259], [6.086, 8.14, 23.469], [6.935, 5.979, 24.164], [3.873, 4.312, 22.141], [6.401, 4.377, 22.26], [1.995, 6.568, 20.853], [8.801, 9.513, 23.777], [1.212, 8.349, 23.014], [7.488, 1.485, 17.227], [1.142, 0.074, 15.33], [1.696, 9.431, 16.912], [9.298, 3.742, 19.761], [8.062, 7.613, 23.338], [1.563, 7.943, 15.664], [9.21, 2.662, 24.297], [6.416, 8.616, 15.764], [1.536, 2.738, 24.349], [1.637, 6.163, 24.228], [1.191, 0.746, 22.809], [0.321, 10.402, 20.296], [7.07, 7.33, 19.653], [2.936, 2.661, 19.931], [7.933, 7.345, 17.574], [10.298, 9.842, 22.215], [3.94, 7.782, 22.265], [5.133, 6.268, 20.481], [1.157, 6.728, 18.875], [6.224, 0.049, 24.555], [1.923, 4.122, 17.033], [5.845, 0.529, 18.385], [0.3, 0.577, 17.672], [7.988, 3.325, 18.055], [4.041, 7.933, 20.093], [10.487, 1.702, 15.333], [0.807, 3.475, 15.474], [7.973, 4.305, 23.662], [5.745, 5.048, 17.198], [6.504, 0.93, 22.25], [0.211, 8.411, 18.26], [10.052, 1.284, 13.448], [6.734, 2.744, 24.145], [9.365, 6.038, 23.674], [3.89, 0.932, 22.301], [4.092, 6.02, 24.186], [9.465, 9.897, 18.799], [2.766, 1.128, 23.948], [5.32, 9.469, 20.832], [0.546, 5.682, 17.317], [4.236, 0.843, 17.273], [4.961, 10.265, 13.607], [5.538, 3.021, 13.022], [5.053, 4.148, 19.31], [3.678, 9.8, 16.175], [5.815, 2.383, 20.454], [4.331, 8.082, 13.78], [4.896, 3.898, 15.021], [8.247, 9.938, 17.119], [4.493, 7.367, 16.193], [2.794, 0.13, 18.537], [2.782, 7.874, 18.457], [8.612, 1.82, 15.727], [5.719, 6.687, 11.729], [10.482, 6.056, 15.026], [0.051, 5.288, 20.118], [0.565, 9.083, 13.545], [5.743, 1.771, 16.184], [7.723, 5.248, 17.246], [7.881, 5.43, 19.325]]}, "structure_after_r2SCAN": {"cell_angstrom": [10.5, 10.5, 30.0], "elements": "O O O Si O O O Si Si Si O O O O Si O O O O O O O O O O Si Si O O O Si Si O Si O O Si O O O Si Si Si O Si O O Si O O O O O O O O Si O Si O O Si Si O Si O Si Si O Si O O O Hf O O Hf O O Hf O O O Hf O O Hf Hf Hf O O Hf Hf O O O Hf Hf O O O O O O O Hf O Hf Hf Hf O O O O O O O Hf O O Hf O O Hf O Hf O O O Hf Hf O Hf O O O O O O O O Hf Hf O O Sn La O La O O O La O La O O O O La O La O Sn O", "tags": "100111011010110110000010100110101110001000001010011100100010110000110111221221111112122221112211212222122111121212221111221121111111212112222121111111111111111111111", "positions_angstrom": [[9.038, 10.035, 11.845], [8.244, 7.063, 5.445], [1.873, 1.411, 7.264], [2.205, 3.204, 11.137], [1.56, 4.232, 12.236], [2.242, 6.24, 10.483], [1.326, 9.439, 7.534], [7.15, 6.143, 11.196], [10.256, 2.921, 9.768], [7.905, 9.722, 8.741], [2.33, 9.858, 12.527], [9.821, 8.393, 6.724], [8.135, 7.439, 11.544], [8.832, 8.105, 15.162], [4.308, 3.884, 6.654], [4.507, 0.266, 11.489], [6.014, 3.122, 10.266], [9.495, 9.501, 9.07], [7.973, 9.884, 5.53], [5.726, 4.216, 5.93], [7.394, 2.097, 5.798], [3.8, 10.243, 7.759], [8.347, 4.989, 15.454], [7.485, 3.846, 7.847], [7.347, 5.883, 9.598], [7.238, 3.66, 6.234], [0.405, 1.994, 7.014], [1.279, 3.391, 9.84], [7.378, 4.681, 11.92], [1.698, 5.361, 8.0], [4.776, 6.688, 13.04], [2.68, 9.256, 8.381], [3.644, 3.836, 10.784], [2.942, 0.165, 11.248], [9.935, 1.875, 10.929], [7.784, 0.582, 7.86], [1.443, 4.853, 6.47], [3.001, 4.612, 5.959], [2.253, 1.654, 11.522], [8.394, 4.509, 5.456], [8.338, 4.94, 8.705], [3.43, 1.327, 7.654], [1.965, 6.646, 8.94], [0.536, 7.417, 8.997], [7.706, 9.045, 11.584], [4.382, 4.26, 8.258], [9.295, 4.209, 9.775], [0.031, 8.687, 8.126], [7.431, 8.528, 7.702], [2.431, 9.849, 9.902], [3.451, 5.772, 12.773], [7.638, 1.948, 12.064], [0.649, 3.451, 6.377], [0.347, 5.81, 5.667], [7.133, 9.565, 10.138], [4.195, 2.248, 6.567], [9.213, 5.822, 5.982], [9.158, 5.789, 7.609], [6.599, 3.207, 11.814], [9.852, 1.128, 6.134], [5.444, 5.956, 14.338], [7.581, 8.469, 16.11], [8.248, 0.815, 6.306], [3.086, 7.684, 8.321], [8.273, 8.459, 6.287], [10.147, 2.132, 8.409], [1.997, 5.825, 12.045], [4.548, 3.283, 9.575], [3.798, 1.894, 9.126], [9.058, 1.19, 12.072], [0.912, 6.745, 12.807], [6.781, 9.332, 12.815], [8.79, 0.972, 22.119], [4.867, 9.808, 22.82], [5.037, 7.85, 18.485], [3.593, 2.666, 24.018], [5.066, 6.129, 22.508], [7.496, 9.125, 19.77], [9.221, 7.836, 21.648], [1.544, 4.211, 20.373], [0.185, 3.161, 18.308], [2.783, 5.283, 15.757], [0.021, 2.614, 20.599], [2.486, 7.691, 23.764], [3.23, 2.788, 17.029], [0.698, 4.342, 22.325], [4.96, 2.596, 22.477], [7.42, 0.929, 23.656], [0.029, 6.338, 22.307], [2.335, 5.101, 18.726], [7.939, 1.124, 19.097], [6.197, 0.467, 20.022], [2.246, 4.345, 23.627], [3.047, 9.646, 24.213], [8.537, 3.744, 21.695], [6.833, 6.909, 21.481], [-0.372, 2.54, 22.584], [0.951, 1.415, 19.129], [5.665, 8.077, 23.309], [6.515, 5.916, 24.005], [3.452, 4.249, 21.982], [5.98, 4.314, 22.1], [1.581, 6.511, 20.746], [8.38, 9.45, 23.618], [0.792, 8.286, 22.855], [7.121, 1.437, 17.025], [0.914, 0.084, 15.272], [1.351, 9.402, 16.832], [8.885, 3.711, 19.6], [7.641, 7.55, 23.179], [1.298, 7.949, 15.544], [8.789, 2.599, 24.137], [6.097, 8.689, 15.575], [1.115, 2.675, 24.19], [1.216, 6.1, 24.068], [0.77, 0.683, 22.649], [-0.082, 10.338, 20.143], [6.667, 7.266, 19.49], [2.513, 2.617, 19.781], [7.515, 7.315, 17.379], [9.877, 9.779, 22.056], [3.52, 7.719, 22.106], [4.754, 6.198, 20.31], [0.757, 6.714, 18.766], [5.804, -0.014, 24.395], [1.664, 4.17, 16.893], [5.43, 0.63, 18.227], [-0.141, 0.578, 17.527], [7.572, 3.28, 17.905], [3.658, 7.869, 19.95], [10.2, 1.663, 15.344], [0.62, 3.378, 15.39], [7.552, 4.242, 23.503], [5.413, 5.003, 17.015], [6.083, 0.867, 22.091], [-0.207, 8.37, 18.108], [9.92, 1.257, 13.432], [6.314, 2.681, 23.986], [8.945, 5.975, 23.515], [3.47, 0.869, 22.142], [3.671, 5.957, 24.026], [9.048, 9.848, 18.653], [2.345, 1.065, 23.788], [4.908, 9.42, 20.661], [0.276, 5.69, 17.168], [3.874, 0.889, 17.037], [4.986, 10.252, 13.629], [5.493, 3.044, 12.961], [4.633, 4.03, 19.058], [3.364, 9.749, 16.071], [5.402, 2.337, 20.332], [4.214, 8.068, 13.632], [4.552, 3.914, 14.808], [7.892, 9.912, 16.953], [4.172, 7.38, 16.047], [2.382, 0.263, 18.266], [2.348, 7.938, 18.39], [8.287, 1.807, 15.581], [5.676, 6.659, 11.677], [10.2, 6.113, 14.89], [-0.346, 5.25, 19.959], [0.528, 9.138, 13.405], [5.422, 1.586, 15.841], [7.378, 5.213, 17.064], [7.57, 5.416, 19.149]]}, "run_times": ["melt and quench of 2 cells with the learned potential PET-MAD, 64 runs (165 atoms): 2,073 to 5,273 s each on 4 vCPUs (AMD EPYC, Intel Xeon).", "r²SCAN relaxation, 128 runs (165 atoms): 131 to 2,076 s each on 16 vCPUs (AMD EPYC, Intel Xeon).", "HSE06 single point, 4 runs (165 atoms): 405 to 463 s each on 16 vCPUs (AMD EPYC)."]}